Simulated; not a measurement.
{"formula": "FeSe2", "space_group": "Pa-3", "property": "phonon spectrum", "method": {"name": "harmonic phonons by finite displacements in r²SCAN", "program": "The DFT code for the forces and phonopy 4.13 for the interpolation, with our own scripts for the force constants and sums", "known_error": "In our tests of r²SCAN on insulators without moments, the highest optical frequency at Γ, without any longitudinal shift, was typically 1.3% from the measured one (91 crystals) and the entropy at 298 K 1.2% (62), with nine in ten within about 6 and 4%, but one soft polar mode was 30% too low."}, "notes": ["The force constants are from frozen waves at 4 distinct wavevectors, on a superlattice that is at least 11 Å across.", "The LO–TO splitting is from Born charges and ε∞ found by perturbation theory with r²SCAN.", "The optical frequencies at Γ are without the shift of the longitudinal modes.", "The sums over the modes are given whether or not the crystal survives to each temperature, and leave out anharmonicity and thermal expansion.", "An instability between the calculated wavevectors could be missed, as could a weak one to a uniform strain.", "The Debye temperature is that of a Debye spectrum with the same mean frequency, and can lie far from the usual one, which rests on the sound waves.", "The dispersion's lines are in the reciprocal axes of the conventional cell, and run from Γ up to the wave that doubles the primitive cell. A point with * is interpolated, which is least sure for the lowest branches, and can make a real mode imaginary. At ζ = 0 the longitudinal modes have their shift for that direction.", "The remaining notes are on the crystal's structure and ground state.", "A real form can lie above another if it is made at high pressure or temperature. DFT can also misrank two forms, as r²SCAN puts rutile above anatase, and hcp Co above bcc."], "caution": "The crystal's structure or ground state is in some doubt; see the notes after the results.", "structure": {"cell": {"a": 5.771}, "sites": [["Fe", "4a", 0, 0, 0], ["Se", "8c", 0.3775, 0.3775, 0.3775]], "relaxed_in": "r²SCAN", "starting_structure": "a calculated one from the Materials Project"}, "values": {"has_imaginary_modes": false, "highest_frequency_cm-1": 339, "optical_frequencies_at_gamma_cm-1": [148, 148, 148, 152, 176, 176, 196, 196, 201, 201, 201, 213, 213, 213, 219, 219, 219, 230, 248, 255, 255, 255, 264, 264, 264, 276, 276, 277, 277, 277, 309, 309, 309], "highest_longitudinal_frequency_at_gamma_cm-1": 339, "frequencies_at_zone_boundary_cm-1": {"X": [95, 95, 98, 98, 161, 161, 174, 174, 178, 178, 185, 185, 190, 190, 195, 195, 208, 208, 230, 230, 247, 247, 253, 253, 259, 259, 273, 273, 281, 281, 288, 288, 294, 294, 315, 315], "M": [133, 133, 133, 133, 152, 152, 152, 152, 177, 177, 177, 177, 200, 200, 200, 200, 204, 204, 204, 204, 248, 248, 248, 248, 276, 276, 276, 276, 291, 291, 291, 291, 303, 303, 303, 303], "R": [147, 147, 147, 147, 167, 167, 167, 167, 167, 167, 167, 167, 180, 180, 180, 180, 227, 227, 227, 227, 230, 230, 230, 230, 283, 283, 283, 283, 285, 285, 285, 285, 309, 309, 309, 309]}, "dispersion_cm-1": {"(ζ, 0, 0)": {"ζ = 0": [0, 0, 0, 148, 148, 148, 152, 176, 176, 196, 196, 201, 201, 201, 213, 213, 214, 219, 219, 219, 230, 248, 255, 255, 256, 264, 264, 264, 276, 276, 277, 277, 278, 309, 309, 339], "ζ = 1/4*": [50, 51, 90, 132, 139, 156, 163, 170, 181, 187, 188, 192, 195, 205, 205, 209, 211, 212, 221, 227, 235, 249, 252, 255, 260, 266, 268, 268, 271, 280, 283, 284, 286, 303, 307, 332], "ζ = 1/2": [95, 95, 98, 98, 161, 161, 174, 174, 178, 178, 185, 185, 190, 190, 195, 195, 208, 208, 230, 230, 247, 247, 253, 253, 259, 259, 273, 273, 281, 281, 288, 288, 294, 294, 315, 315]}, "(ζ, ζ, 0)": {"ζ = 0": [0, 0, 0, 148, 148, 148, 152, 176, 176, 196, 196, 201, 201, 201, 213, 213, 214, 219, 219, 219, 230, 248, 255, 255, 256, 264, 264, 264, 276, 276, 277, 277, 278, 309, 309, 339], "ζ = 1/4*": [72, 87, 113, 141, 141, 149, 158, 167, 180, 180, 185, 185, 189, 199, 200, 207, 213, 216, 218, 225, 237, 248, 251, 253, 266, 267, 272, 275, 276, 284, 284, 285, 291, 302, 302, 328], "ζ = 1/2": [133, 133, 133, 133, 152, 152, 152, 152, 177, 177, 177, 177, 200, 200, 200, 200, 204, 204, 204, 204, 248, 248, 248, 248, 276, 276, 276, 276, 291, 291, 291, 291, 303, 303, 303, 303]}, "(ζ, ζ, ζ)": {"ζ = 0": [0, 0, 0, 148, 148, 148, 152, 176, 176, 196, 196, 201, 201, 201, 213, 213, 214, 219, 219, 219, 230, 248, 255, 255, 256, 264, 264, 264, 276, 276, 277, 277, 278, 309, 309, 339], "ζ = 1/4*": [98, 98, 132, 141, 154, 155, 155, 165, 165, 177, 181, 181, 193, 193, 197, 203, 203, 220, 220, 220, 236, 249, 249, 251, 271, 272, 272, 280, 280, 282, 290, 290, 290, 300, 300, 326], "ζ = 1/2": [147, 147, 147, 147, 167, 167, 167, 167, 167, 167, 167, 167, 180, 180, 180, 180, 227, 227, 227, 227, 230, 230, 230, 230, 283, 283, 283, 283, 285, 285, 285, 285, 309, 309, 309, 309]}}, "density_of_states": {"bin_width_cm-1": 20, "percent_of_modes": [0, 0, 0, 1, 1, 3, 5, 7, 12, 13, 9, 6, 9, 11, 15, 6, 1]}, "mean_frequency_cm-1": 219, "mean_frequency_by_element_cm-1": {"Fe": 257, "Se": 200}, "debye_temperature_of_the_mean_frequency_K": 420, "widest_gap_cm-1": 0, "zero_point_energy_meV_per_atom": 40.7, "vibrational_free_energy_meV_per_atom": {"50 K": 41, "100 K": 39, "200 K": 27, "298 K": 4, "600 K": -105, "1000 K": -309}, "vibrational_entropy_J_per_K_mol_atoms": {"50 K": 1.0, "100 K": 5.9, "200 K": 17.3, "298 K": 25.9, "600 K": 42.5, "1000 K": 55.0}, "isochoric_heat_capacity_J_per_K_mol_atoms": {"50 K": 3.1, "100 K": 11.9, "200 K": 20.2, "298 K": 22.6, "600 K": 24.3, "1000 K": 24.7}, "isochoric_specific_heat_at_298_K_J_per_g_K": 0.317, "mean_on_site_force_constant_N_per_m": {"Fe": 228, "Se": 200}, "rms_displacement_along_one_axis_at_298_K_Å": {"Fe": 0.056, "Se": 0.058}, "rms_displacement_along_one_axis_at_0_K_Å": {"Fe": 0.036, "Se": 0.034}}, "measured": ["Measured on FeSe2 (Pnnm): Debye temperature 366 K (calorimetric).", "Measured on FeSe2 (Pnnm): Debye temperature 366 K (calorimetric, low-temperature limit).", "Measured on FeSe2 (Pnnm): heat capacity 72.9 J/(mol K), or 24.3 J/(K·mol of atoms) (298.15 K, quoted from a thermodynamic data assessment).", "Measured on FeSe2 (marcasite, Pnnm): heat capacity 72.96 J/(mol K), or 24.32 J/(K·mol of atoms) (298.68 K).", "Measured on FeSe2 (Pnnm): heat capacity 72.9 J/(mol K) (298.15 K, quoted from a thermodynamic data assessment).", "Measured on FeSe2 (Pnnm): standard entropy 86.82 J/(mol K) (298 K).", "Measured on FeSe2 (ferroselite, Pnnm): standard entropy 20.76 cal/(mol K) (298 K)."], "ground_state": {"method": "r²SCAN", "program": "dft", "energy_above_hull_meV_per_atom": 52, "magnetic_order": "none"}, "notes_on_the_results": {"notes": ["The zone's boundary is listed only where a wave doubles the cell. The softest mode there has 77% of its kinetic energy on Se and 23% on Fe, and moves the atoms mostly across the wavevector.", "The spectrum has no gap wider than 6 cm⁻¹.", "The remaining notes are on the crystal's structure and ground state.", "Another structure of this formula, a measured one (COD 9017436) in space group Pnnm, lies 31 meV per atom below the crystal.", "In r²SCAN, a gap as narrow as this crystal's is often half the real one, or less."]}, "run_times": {"this_property": ["r²SCAN single point (12 atoms, 432 k-points): 27 s on 4 vCPUs (AMD EPYC).", "r²SCAN single point, 16 runs: from 48 s (12 atoms, 432 k-points) to 3.3 min (24 atoms, 6×6×6 k-mesh) on 16 vCPUs (AMD EPYC), summing to 33 min.", "r²SCAN DFPT permittivity and Born charges with their ground state (12 atoms, 250 k-points, further k-points of its own for the field's response): 43 s on 16 vCPUs (AMD EPYC).", "phonopy, phonon spectrum and thermal properties from given force constants (12 atoms): 2 s on 4 vCPUs (AMD EPYC).", "phonopy, phonon density of states from given force constants (12 atoms): 2 s on 4 vCPUs (AMD EPYC).", "phonopy, phonon dispersion from given force constants (12 atoms): 2 s on 4 vCPUs (AMD EPYC).", "Together these used 8.9 vCPU-hours."]}}